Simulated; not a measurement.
{"formula": "K3ScCr2Se6", "space_group": "C2/m", "property": "effective masses", "method": {"name": "r²SCAN without spin–orbit coupling or phonons, as the bare bands' conductivity masses, averaged over each edge's carriers at 300 K", "program": "The DFT code and BoltzTraP2 26.3.1", "known_error": "We have no test on magnets, whose masses depend strongly on the functional."}, "notes": ["A carrier's mass is the harmonic mean over directions.", "The distance to the next band is the least at one k-point, among the states within 0.1 eV of the edge.", "A density-of-states mass is that of one band with both spins which would hold as many carriers.", "The moments are held in their order, which a real crystal may have lost at 300 K. Another order, even of nearly the same energy, can halve or double a heavy mass.", "Coordinates of k are in the reciprocal axes of the conventional cell.", "The remaining notes are on the crystal's structure and ground state.", "r²SCAN can choose the wrong magnetic order, or give one to a crystal that really has none."], "caution": "The crystal's structure or ground state is in some doubt; see the notes after the results.", "structure": {"cell": {"a": 6.719, "b": 11.641, "c": 7.814, "beta": 106.72}, "sites": [["K", "2a", 0, 0, 0], ["K", "4g", 0, 0.3372, 0], ["Sc", "2d", 0, 0.5, 0.5], ["Cr", "4h", 0, 0.1669, 0.5], ["Se", "4i", 0.2153, 0, 0.6859], ["Se", "8j", 0.236, 0.3265, 0.6871]], "relaxed_in": "r²SCAN", "starting_structure": "a calculated one from the Alexandria database"}, "values": {"electron_mass_mₑ": 1.9, "electron_masses_by_direction_mₑ": {"at 13° from a": 1.3, "along b": 1.8, "at 13° from the normal to the ab plane": 3.3}, "electron_density_of_states_mass_mₑ": 2.5, "effective_density_of_conduction_states_at_300_K_per_cm3": 9.8e+19, "conduction_bottom_at": "near k = (0.28, 0.94, 0.26)", "distance_to_the_next_conduction_band_of_its_spin_eV": 0.1, "distance_to_the_conduction_bottom_of_the_other_spin_eV": 0.51, "hole_mass_mₑ": 1.3, "hole_masses_by_direction_mₑ": {"along a": 0.9, "along b": 0.92, "normal to the ab plane": 5.2}, "hole_density_of_states_mass_mₑ": 1.4, "effective_density_of_valence_states_at_300_K_per_cm3": 4.2e+19, "valence_top_at": "Γ", "distance_to_the_next_valence_band_of_its_spin_eV": 0.0, "distance_to_the_valence_top_of_the_other_spin_eV": 0.1}, "ground_state": {"method": "r²SCAN", "program": "dft", "energy_above_hull_meV_per_atom": 19, "magnetic_order": "ferromagnetic", "kind_of_order_is_decided_in_this_method": false}, "notes_on_the_results": {"notes": ["The remaining notes are on the crystal's structure and ground state.", "The magnetic order is undecided, since the lowest states are too close to rank with confidence.", "The gap depends on the order: in r²SCAN and on the same k-points, another state, with opposed spins and no net moment, has a gap that is 0.07 eV wider.", "Without a U, the gap in r²SCAN of a compound with moments on an open d shell can be several times too narrow."]}, "run_times": {"this_property": ["r²SCAN single point with band energies, 7 runs (12 atoms, 160 k-points, spin-polarised): from 21 s (bands at 55 k-points) to 96 s (bands at 320 k-points) on 16 vCPUs, summing to 6.8 min.", "BoltzTraP2, band interpolation and Boltzmann transport (12 atoms, 8 bands, 645 irreducible k-points): 28 s on 4 vCPUs (AMD EPYC).", "Together these used 1.8 vCPU-hours."]}}